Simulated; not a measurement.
{"formula": "Sr2Pd2Ga", "space_group": "C2/c", "property": "Bader charges", "method": {"name": "r²SCAN, with Bader's analysis of the density", "program": "our DFT code", "known_error": "In our tests on over 100 crystals, our DFT code's and VASP's mean charges of an element differed by 0.01 e in the median, and by about 0.3 e at most, in perchlorates, where our DFT code's match a calculation with all the electrons."}, "notes": ["A Bader charge is not an oxidation state: in a salt it's usually smaller, and in an alloy it also counts how the atoms share the space.", "Our own script averages the atoms' charges, and gives any maximum of the density on a bond between two like atoms of a non-metal or metalloid to those atoms.", "Electrons between the atoms, as in an electride, count as an atom's unless the density has a maximum there."], "structure": {"cell": {"a": 10.186, "b": 6, "c": 8.038, "beta": 102.44}, "sites": [["Sr", "8f", 0.15, 0.1319, 0.1485], ["Pd", "8f", 0.1251, 0.3707, 0.5037], ["Ga", "4e", 0, 0.6184, 0.25]], "relaxed_in": "r²SCAN", "starting_structure": "a calculated one from the Alexandria database"}, "values": {"mean_charges_e": {"Sr": 1.3, "Pd": -1.14, "Ga": -0.33}, "mean_basin_volumes_Å3": {"Sr": 20.1, "Pd": 27.6, "Ga": 24.6}}, "ground_state": {"method": "r²SCAN", "program": "our DFT code", "energy_above_hull_meV_per_atom": 0, "magnetic_order": "none"}, "run_times": {"this_property": ["Our DFT code, r²SCAN single point with Bader charges (10 atoms, 384 k-points): 15 s on 16 vCPUs (AMD EPYC)."]}}